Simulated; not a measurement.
{"formula": "YTaO4", "space_group": "P2/c", "property": "relaxed structure and ground state", "method": {"name": "BEEF-vdW", "program": "VASP 6.6.1", "in_general": "The crystal is relaxed with density functional theory in VASP, a plane-wave PAW code, using BEEF-vdW, a nonlocal van der Waals functional that was trained on molecules, solids and surfaces, with spin. DFT starts from a learned potential's guess (PET-MAD or PET-OMat) where that lies near the starting structure, and from the starting structure too where the guess goes far. A few collinear magnetic orders are tried wherever a moment survives, and the relaxation keeps the starting symmetry unless such an order lowers it. All this is at 0 K, for perfectly ordered crystals, without zero-point energy, spin–orbit coupling or a Hubbard U. VASP gives the energies, forces and stresses, and our own optimiser moves the atoms and the cell, with the stress corrected for the finite cutoff."}, "values": {"volume_Å3_per_atom": 12.7, "density_g_per_cm3": 7.28, "formation_energy_eV_per_atom": -3.297, "band_gap_eV": 4.14, "least_direct_gap_eV": 4.47, "magnetic_order": "none"}, "structure": {"cell": {"a": 5.152, "b": 5.562, "c": 5.347, "beta": 96.18}, "sites": [["Y", "2e", 0, 0.2317, 0.25], ["Ta", "2f", 0.5, 0.6932, 0.25], ["O", "4g", 0.2506, 0.0894, 0.5996], ["O", "4g", 0.2702, 0.4316, 0.9984]], "relaxed_in": "BEEF-vdW", "starting_structure": "a measured one from the Crystallography Open Database", "before_relaxation": {"space_group": "P2/c", "cell": {"a": 5.111, "b": 5.451, "c": 5.298, "beta": 96.45}, "sites": [["Y", "2e", 0, 0.2342, 0.25], ["Ta", "2f", 0.5, 0.6944, 0.25], ["O", "4g", 0.252, 0.084, 0.602], ["O", "4g", 0.268, 0.434, 0.989]]}}, "measured": ["Measured at an unlisted temperature: a = 5.111 Å, b = 5.451 Å, c = 5.298 Å and β = 96.45° (Brixner and Chen, Journal of the Electrochemical Society 130, 2435, 1983; COD 1535553). The relaxed volume is 3.9% larger. In the measured cell, the relaxed fractional coordinates put every atom within 0.06 Å of its measured place."], "notes_on_the_results": {"notes": ["Relaxed YTaO₄: space group P2/c, 12 atoms in the primitive cell, 12.70 Å³ per atom, 7.28 g/cm³", "Neighbours: Y has 8 O at 2.30 to 2.61 Å. Ta has 6 O (2 at 1.88, 2 at 2.00 and 2 at 2.23 Å). O1 has 1 Ta at 1.88 Å and 2 Y at 2.30 and 2.39 Å. O2 has 2 Ta at 2.00 and 2.23 Å and 2 Y at 2.32 and 2.61 Å. The shortest Ta–Ta distance is 3.43 Å, Y–Ta 3.53 Å and Y–Y 3.71 Å.", "Formation energy: −3.297 eV per atom, from hcp Y (space group P6_3/mmc), bcc Ta (space group Im-3m) and O₂ molecules.", "Magnetism: no moments survive from a start with parallel spins.", "Band gap (BEEF-vdW): 4.14 eV, indirect, from Γ to a point near k = (0.34, 0.5, 0.36). The least direct gap is 4.47 eV, at a point near k = (0.26, 0.3, 0.3). Here k is in the reciprocal axes of the conventional cell."]}, "run_times": {"this_calculation": ["VASP, BEEF-vdW single point, 2 runs (12 atoms): 3.0 min (36 k-points, spin-polarised, light settings) and 3.8 min (150 k-points) on 16 vCPUs (AMD EPYC).", "The learned potential PET-OMat, finite-difference Hessian to precondition DFT's relaxation (12 atoms): 13 s on 4 vCPUs (AMD EPYC).", "VASP, BEEF-vdW relaxation (12 atoms, 36 k-points, 5 steps): 5.0 min on 16 vCPUs (AMD EPYC).", "VASP, BEEF-vdW single point with band energies (12 atoms, 60 k-points, bands at 232 k-points): 6.8 min on 16 vCPUs (AMD EPYC).", "Together these used 5.0 vCPU-hours."]}}